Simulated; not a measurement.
{"material": "amorphous SiO₂/largely crystalline HfO₂ with an oxide layer of 75% Y and 25% W", "family": "dipole layers between amorphous silica and largely crystalline hafnia", "design": {"dopant": "Y", "codopant": "W", "share": 25}, "added_cations_1e14_per_cm2": {"W": 1.81, "Y": 5.44}, "method": "Learned potentials made this structure. NEP89 quenched the two films, and PET-MAD relaxed them, and then, with every mass set to 25 u, melted the middle of the stack at 5000 K, held it at 3200 K for 4.5 ps, cooled it to 1400 K in 9 ps and then to 100 K, and relaxed it. r²SCAN at 500 eV (PAW, Γ point, dipole correction) then relaxed it for up to 12 steps, towards 0.12 eV/Å. Atoms tagged 0 stayed where the potentials put them, and those tagged 2 moved as one body. The undoped stacks' and crystalline oxides' values were calculated beforehand in the DFT code, with the same PAW files. A threshold shift is the vacuum step of a blank, which is the same stack with a layer of HfO₂, less this stack's.", "check_against_measurements": "This method missed its check: for six elements, differences between mean shifts were 0.32 V off, where 0.25 was allowed and predicting no change gives 0.44. That supports a large change's direction, and not its size. The other quantities are unchecked. No measured shift was compared for W. Measured with Y alone, in other stacks: −0.14 V for 0.1 nm of its oxide, and −0.22 V for 0.7 nm (Zheng et al., IEEE Transactions on Electron Devices, 2022).", "limits": "There is no silicon channel, gate metal or fixed charge, and the layer was put at the interface by hand. The potentials have no explicit long-range electrostatics. PET-MAD's energies favour large dipoles more than r²SCAN's do, so it probably exaggerates differences between layers. The slab's free faces can set its gap. The melt's height is fixed by an assumed volume for each oxide, which the added thickness mostly repeats.", "note": "This is one small glass. Its step scatters from glass to glass by 0.6 to 1.2 V, depending on the layer, so only the mean of many is a prediction. A state's shares are as the DFT code divides it among the atoms, and another division would give other shares.", "zero_of_the_shifts": "The blank only adds HfO₂ to HfO₂, which should shift nothing, yet its vacuum step lies 0.26 ± 0.05 V from that of the stack with no layer, for an unknown cause. So the zero of these shifts is unsure by about that much, and those from the blank were mostly more negative than the measured ones.", "threshold_shift_of_all_cells_V": {"mean": -0.401, "standard_error": 0.072, "cells": 128, "mean_from_the_stack_with_no_layer": -0.137}, "r2SCAN": {"vacuum_step_hafnia_less_silica_eV": 0.846, "slab_gap_eV": 2.927, "highest_filled_state_shares": {"O": 0.94, "Si": 0.0, "Hf": 0.05, "Y": 0.01, "W": 0.0}, "lowest_empty_state_shares": {"O": 0.64, "Si": 0.35, "Hf": 0.0, "Y": 0.0, "W": 0.0}, "threshold_shift_V": -2.229, "largest_force_left_eV_per_angstrom": 0.113, "dopants": {"W": {"effective_coordination_number": 4.95, "oxygen_bond_angstrom": 1.868, "share_of_its_oxygens_on_Si": 0.0, "share_of_its_oxygens_on_Hf": 0.64}, "Y": {"effective_coordination_number": 4.9, "oxygen_bond_angstrom": 2.231, "share_of_its_oxygens_on_Si": 0.26, "share_of_its_oxygens_on_Hf": 0.43}}, "Si_O_Si_bridges": 45, "oxygens_on_one_Si": 5, "O_O_bonds": 0}, "structure_from_the_learned_potentials": {"cell_angstrom": [10.5, 10.5, 30.0], "elements": "O O O O O O O O Si O Si O O O Si O Si O O Si O Si O O Si Si Si O O O Si O O O Si O Si O O O Si O O O O O O O O Si Si Si Si O Si O O O O Si O O Si O Si O Si O O O Si Si Hf O O Hf Hf O O O O Hf O O O O O Hf O Hf O O O O Hf O O Hf O Hf O Hf O O O O O O Hf O O O O Hf Hf Hf O Hf O O Hf O O O Hf O Hf O O O Hf Hf O O Hf O Hf O O O Hf O Hf O O O Y O Y O Y O Y W O O Y O O W O O O O O O Y", "tags": "00101010110110110010100000011110010101010110100010100010111100111010101121212222121221211112112121121212221122221211212211212212212211211112121111111111111111111111111", "positions_angstrom": [[5.346, 7.885, 5.706], [6.791, 5.822, 6.107], [9.37, 9.874, 11.176], [0.037, 2.566, 6.922], [7.386, 3.57, 12.324], [3.437, 4.273, 8.341], [7.228, 6.293, 12.064], [1.665, 0.792, 5.954], [2.827, 9.358, 10.735], [7.339, 1.823, 10.408], [1.586, 2.216, 6.716], [5.066, 4.732, 11.797], [1.43, 10.013, 10.067], [2.336, 8.826, 7.452], [8.305, 1.463, 9.242], [1.611, 3.365, 10.002], [7.77, 0.373, 6.555], [4.191, 5.452, 6.082], [7.197, 4.764, 9.999], [1.474, 7.513, 7.929], [5.48, 1.683, 12.242], [8.383, 5.905, 6.376], [7.542, 0.557, 8.15], [5.347, 9.317, 7.902], [9.937, 8.491, 6.166], [5.214, 8.133, 9.017], [2.143, 9.734, 6.091], [0.474, 3.609, 12.32], [4.958, 7.476, 12.667], [3.797, 8.578, 9.715], [0.131, 0.262, 10.682], [5.153, 6.782, 8.102], [8.458, 3.424, 8.241], [2.913, 2.425, 12.497], [2.932, 2.97, 9.156], [3.588, 0.071, 11.474], [5.375, 6.476, 6.505], [10.377, 7.259, 12.027], [8.534, 5.994, 8.001], [2.28, 8.215, 11.761], [9.028, 3.075, 6.743], [7.234, 8.916, 12.438], [9.894, 4.746, 10.028], [8.937, 9.77, 6.256], [1.744, 5.595, 11.354], [9.098, 7.178, 5.629], [3.725, 9.862, 5.65], [1.899, 6.135, 7.149], [9.86, 1.216, 9.512], [8.52, 4.809, 9.112], [6.337, 7.666, 11.897], [2.922, 4.879, 6.91], [5.168, 9.394, 6.274], [10.449, 7.977, 7.62], [8.493, 9.887, 12.575], [0.84, 8.941, 5.387], [6.242, 7.972, 10.24], [0.653, 1.092, 11.948], [9.417, 9.575, 13.85], [1.307, 2.294, 12.838], [6.382, 10.398, 5.841], [2.355, 1.893, 8.102], [1.184, 7.15, 11.15], [4.042, 2.29, 10.094], [7.038, 2.03, 12.033], [8.192, 1.866, 6.047], [4.01, 1.633, 11.587], [2.261, 3.598, 6.118], [1.349, 7.261, 9.518], [8.988, 4.465, 5.892], [0.739, 4.364, 10.913], [6.633, 4.856, 11.574], [3.98, 2.445, 24.188], [9.386, 6.381, 18.671], [2.69, 4.198, 24.558], [5.691, 7.753, 18.988], [1.314, 4.197, 23.088], [0.192, 9.448, 22.791], [7.972, 5.94, 22.597], [7.966, 9.442, 22.597], [6.92, 9.504, 18.985], [3.976, 9.445, 24.188], [6.815, 4.228, 21.015], [5.445, 5.946, 22.79], [5.13, 7.695, 24.609], [3.965, 4.649, 15.246], [2.718, 9.446, 22.605], [5.534, 4.254, 19.245], [1.42, 2.324, 19.071], [8.025, 6.025, 17.103], [9.336, 4.165, 20.396], [7.936, 7.694, 24.549], [4.109, 7.664, 20.541], [4.301, 5.874, 18.647], [1.313, 7.698, 23.09], [9.397, 7.638, 20.9], [2.685, 0.696, 24.56], [3.103, 9.471, 20.454], [1.605, 7.753, 20.945], [3.982, 5.945, 24.186], [9.373, 0.741, 20.793], [6.565, 4.197, 23.083], [1.582, 0.56, 20.921], [10.377, 7.698, 24.613], [5.132, 4.196, 24.61], [2.688, 7.698, 24.561], [0.587, 0.447, 17.189], [9.119, 1.942, 18.566], [9.225, 9.445, 24.181], [2.722, 5.949, 22.604], [0.194, 2.448, 22.792], [5.441, 9.448, 22.793], [4.099, 0.815, 20.526], [9.226, 2.446, 24.181], [5.671, 0.652, 19.118], [0.262, 0.657, 19.276], [5.128, 0.697, 24.612], [2.891, 2.528, 20.423], [7.935, 0.698, 24.546], [10.375, 0.696, 24.61], [0.252, 7.733, 19.426], [6.814, 0.674, 20.908], [7.938, 4.199, 24.558], [6.847, 7.706, 20.834], [6.558, 0.697, 23.08], [7.968, 2.454, 22.598], [8.212, 9.436, 20.512], [0.197, 5.948, 22.797], [10.379, 4.195, 24.612], [1.579, 6.226, 18.808], [1.311, 0.697, 23.088], [9.226, 5.944, 24.184], [8.971, 4.149, 17.354], [6.546, 4.018, 17.055], [6.56, 7.697, 23.08], [6.81, 2.587, 19.185], [2.943, 5.961, 20.385], [2.997, 8.212, 16.894], [9.666, 9.382, 19.025], [2.72, 2.443, 22.606], [8.247, 5.902, 20.538], [5.442, 2.448, 22.792], [8.258, 2.466, 20.564], [4.118, 4.225, 20.671], [7.986, 0.959, 12.782], [3.268, 0.531, 16.407], [2.809, 5.998, 16.566], [1.996, 6.548, 14.554], [0.06, 7.506, 14.245], [1.723, 9.443, 18.817], [10.159, 0.681, 15.212], [4.457, 9.494, 18.835], [0.34, 4.246, 18.628], [2.122, 9.757, 16.831], [9.182, 6.69, 15.691], [1.627, 4.277, 20.869], [3.716, 5.772, 13.261], [1.149, 9.335, 15.352], [6.45, 1.236, 17.235], [7.754, 2.584, 17.275], [8.504, 1.978, 15.766], [1.88, 4.098, 17.04], [4.238, 2.649, 18.59], [6.512, 7.348, 17.207], [1.126, 1.999, 14.385], [6.901, 5.798, 19.073], [3.443, 2.859, 16.464]]}, "structure_after_r2SCAN": {"cell_angstrom": [10.5, 10.5, 30.0], "elements": "O O O O O O O O Si O Si O O O Si O Si O O Si O Si O O Si Si Si O O O Si O O O Si O Si O O O Si O O O O O O O O Si Si Si Si O Si O O O O Si O O Si O Si O Si O O O Si Si Hf O O Hf Hf O O O O Hf O O O O O Hf O Hf O O O O Hf O O Hf O Hf O Hf O O O O O O Hf O O O O Hf Hf Hf O Hf O O Hf O O O Hf O Hf O O O Hf Hf O O Hf O Hf O O O Hf O Hf O O O Y O Y O Y O Y W O O Y O O W O O O O O O Y", "tags": "00101010110110110010100000011110010101010110100010100010111100111010101121212222121221211112112121121212221122221211212211212212212211211112121111111111111111111111111", "positions_angstrom": [[5.346, 7.885, 5.706], [6.791, 5.822, 6.107], [9.305, 9.937, 11.047], [0.037, 2.566, 6.922], [7.312, 3.614, 12.298], [3.437, 4.273, 8.341], [7.186, 6.313, 12.034], [1.665, 0.792, 5.954], [2.804, 9.362, 10.706], [7.307, 1.868, 10.378], [1.586, 2.216, 6.716], [5.015, 4.783, 11.616], [1.408, 10.001, 10.002], [2.336, 8.826, 7.452], [8.289, 1.475, 9.242], [1.606, 3.395, 9.967], [7.77, 0.373, 6.555], [4.191, 5.452, 6.082], [7.192, 4.775, 9.968], [1.474, 7.513, 7.929], [5.438, 1.704, 12.232], [8.383, 5.905, 6.376], [7.542, 0.557, 8.15], [5.347, 9.317, 7.902], [9.937, 8.491, 6.166], [5.214, 8.133, 9.017], [2.143, 9.734, 6.091], [0.402, 3.6, 12.24], [4.922, 7.583, 12.505], [3.798, 8.573, 9.71], [0.113, 0.279, 10.601], [5.153, 6.782, 8.102], [8.458, 3.424, 8.241], [2.865, 2.446, 12.434], [2.932, 2.97, 9.156], [3.551, 0.076, 11.448], [5.375, 6.476, 6.505], [10.287, 7.315, 11.857], [8.534, 5.994, 8.001], [2.228, 8.228, 11.72], [9.028, 3.075, 6.743], [7.226, 8.96, 12.367], [9.895, 4.771, 9.992], [8.937, 9.77, 6.256], [1.704, 5.612, 11.339], [9.098, 7.178, 5.629], [3.725, 9.862, 5.65], [1.899, 6.135, 7.149], [9.862, 1.272, 9.451], [8.52, 4.809, 9.112], [6.346, 7.708, 11.832], [2.922, 4.879, 6.91], [5.168, 9.394, 6.274], [10.449, 7.977, 7.62], [8.469, 9.943, 12.479], [0.84, 8.941, 5.387], [6.3, 7.992, 10.172], [0.646, 1.09, 11.869], [9.443, 9.671, 13.706], [1.259, 2.308, 12.763], [6.382, 10.398, 5.841], [2.355, 1.893, 8.102], [1.147, 7.159, 11.099], [4.037, 2.269, 10.07], [6.989, 2.074, 12.007], [8.192, 1.866, 6.047], [3.977, 1.634, 11.572], [2.261, 3.598, 6.118], [1.384, 7.232, 9.489], [8.988, 4.465, 5.892], [0.723, 4.38, 10.875], [6.588, 4.891, 11.522], [4.074, 2.841, 23.741], [9.418, 6.737, 18.26], [2.785, 4.594, 24.111], [5.758, 8.171, 18.542], [1.408, 4.593, 22.641], [0.286, 9.843, 22.345], [8.066, 6.336, 22.151], [8.06, 9.838, 22.15], [6.98, 9.9, 18.524], [4.07, 9.841, 23.742], [6.887, 4.614, 20.57], [5.539, 6.342, 22.344], [5.225, 8.091, 24.162], [4.017, 4.82, 14.944], [2.812, 9.841, 22.159], [5.585, 4.63, 18.843], [1.437, 2.727, 18.684], [7.948, 6.293, 16.725], [9.385, 4.522, 19.944], [8.03, 8.09, 24.103], [4.2, 8.046, 20.077], [4.334, 6.212, 18.232], [1.408, 8.094, 22.643], [9.474, 8.027, 20.473], [2.78, 1.091, 24.113], [3.192, 9.846, 20.039], [1.687, 8.126, 20.503], [4.076, 6.341, 23.739], [9.462, 1.131, 20.358], [6.659, 4.592, 22.636], [1.677, 0.92, 20.468], [10.471, 8.094, 24.166], [5.226, 4.592, 24.164], [2.782, 8.094, 24.115], [0.807, 0.841, 16.836], [9.083, 2.168, 18.064], [9.319, 9.841, 23.734], [2.816, 6.345, 22.158], [0.288, 2.843, 22.345], [5.535, 9.843, 22.346], [4.181, 1.204, 20.117], [9.321, 2.842, 23.735], [5.714, 1.058, 18.688], [0.355, 1.023, 18.864], [5.222, 1.092, 24.166], [2.957, 2.909, 19.992], [8.029, 1.094, 24.099], [10.469, 1.092, 24.163], [0.301, 8.095, 18.996], [6.901, 1.068, 20.452], [8.032, 4.594, 24.112], [6.934, 8.119, 20.388], [6.652, 1.093, 22.634], [8.063, 2.85, 22.151], [8.279, 9.828, 20.062], [0.291, 6.344, 22.35], [10.473, 4.59, 24.165], [1.649, 6.616, 18.355], [1.406, 1.093, 22.641], [9.32, 6.34, 23.737], [9.014, 4.458, 17.0], [6.609, 4.448, 16.625], [6.655, 8.093, 22.633], [6.852, 2.985, 18.742], [3.007, 6.346, 19.962], [3.21, 8.514, 16.479], [9.742, 9.754, 18.572], [2.814, 2.839, 22.159], [8.317, 6.285, 20.104], [5.536, 2.843, 22.346], [8.317, 2.83, 20.118], [4.184, 4.598, 20.266], [7.953, 0.999, 12.709], [3.384, 0.77, 15.897], [2.968, 6.279, 16.302], [2.041, 6.729, 14.319], [0.112, 7.672, 14.06], [1.821, 9.743, 18.4], [10.047, 0.806, 15.115], [4.5, 9.914, 18.387], [0.398, 4.668, 18.229], [2.277, 10.016, 16.469], [9.15, 6.914, 15.343], [1.695, 4.693, 20.412], [3.672, 5.888, 13.065], [1.129, 9.496, 15.155], [6.42, 1.653, 16.782], [7.777, 2.949, 16.827], [8.502, 2.344, 15.309], [1.885, 4.444, 16.643], [4.26, 2.998, 18.185], [6.486, 7.677, 16.755], [1.072, 2.071, 14.305], [6.917, 6.209, 18.68], [3.338, 3.07, 16.089]]}, "run_times": ["melt and quench of 2 cells with the learned potential PET-MAD, 64 runs (167 atoms): 2,083 to 6,681 s each on 4 vCPUs (AMD EPYC, Intel Xeon).", "r²SCAN relaxation, 128 runs (167 atoms): 107 to 625 s each on 16 vCPUs (AMD EPYC, Intel Xeon).", "HSE06 single point, 4 runs (167 atoms): 434 to 575 s each on 16 vCPUs (AMD EPYC)."]}